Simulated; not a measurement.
{"formula": "GdFe3(BO3)4", "space_group": "R32", "property": "relaxed structure and ground state", "method": {"name": "LDA", "program": "dft", "in_general": "The crystal is relaxed with density functional theory in a plane-wave PAW code, using LDA, the local density approximation, with spin. DFT starts from a learned potential's guess (PET-MAD or PET-OMat) where that lies near the starting structure, and from the starting structure too where the guess goes far. A few collinear magnetic orders are tried wherever a moment survives, and the relaxation keeps the starting symmetry unless such an order lowers it. All this is at 0 K, for perfectly ordered crystals, without zero-point energy, spin–orbit coupling, a Hubbard U or long-range dispersion forces.", "caveats": ["Its PAW files were made for PBE, and in tests two programs' LDA formation energies typically differed by 0.01 eV per atom, and by 0.02 in oxides."]}, "values": {"volume_Å3_per_atom": 9.6, "density_g_per_cm3": 4.84, "formation_energy_eV_per_atom": -2.309, "band_gap_eV": 0.63, "least_direct_gap_eV": 0.68, "magnetic_order": "antiferromagnetic", "net_spin_moment_μB_per_formula_unit": 0.0, "largest_atomic_spin_moment_μB": 6.78}, "structure": {"cell": {"a": 9.467, "c": 7.424}, "sites": [["Gd", "3a", 0, 0, 0], ["Fe", "9d", 0.5499, 0, 0], ["B", "3b", 0, 0, 0.5], ["B", "9e", 0.4485, 0, 0.5], ["O", "9e", 0.593, 0, 0.5], ["O", "9e", 0.8552, 0, 0.5], ["O", "18f", 0.025, 0.2113, 0.1828]], "relaxed_in": "LDA", "starting_structure": "a measured one from the Crystallography Open Database", "before_relaxation": {"space_group": "R32", "cell": {"a": 9.52, "c": 7.544}, "sites": [["Gd", "3a", 0, 0, 0], ["Fe", "9d", 0.5499, 0, 0], ["B", "3b", 0, 0, 0.5], ["B", "9e", 0.4474, 0, 0.5], ["O", "9e", 0.5913, 0, 0.5], ["O", "9e", 0.8558, 0, 0.5], ["O", "18f", 0.0254, 0.2125, 0.1824]]}}, "measured": ["Measured at 297 K: a = 9.520 Å and c = 7.544 Å (Klimin et al., Acta Crystallographica B, 2005; COD 2100206). The relaxed volume is 2.7% smaller. In the measured cell, the relaxed fractional coordinates put every atom within 0.02 Å of its measured place."], "notes_on_the_results": {"notes": ["Relaxed GdFe₃(BO₃)₄: space group R32, 20 atoms in the primitive cell, 9.60 Å³ per atom, 4.84 g/cm³", "Neighbours: Gd has 6 O at 2.33 Å [distorted GdO₆ trigonal prism; 6 more O at 3.13 Å]. Fe has 6 O (2 at 1.94, 2 at 1.99 and 2 at 2.00 Å) [FeO₆ octahedron, angles 77 to 101°]. B1 and B2 have 3 O at 1.37 Å. O1 and O2 have 1 B at 1.37 Å and 2 Fe at 1.99 to 2.00 Å. O3 has 1 B at 1.37 Å, 1 Fe at 1.94 Å (B–O–Fe 131°) and 1 Gd at 2.33 Å. The shortest Fe–Fe distance is 3.13 Å and Gd–Fe 3.72 Å.", "Formation energy: −2.309 eV per atom, from hcp Gd (space group P6_3/mmc, antiferromagnetic in LDA, unlike the real metal), hcp Fe (space group P6_3/mmc; LDA puts this form 160 meV per atom lower than bcc Fe), α-rhombohedral B (space group R-3m) and O₂ molecules.", "Magnetism: antiferromagnetic, with no net moment. Fe spins are opposed in all of the Fe–Fe pairs at 3.13 Å and in all at 4.33 Å. Gd spins are opposed in all of the Gd–Gd pairs at 6.00 Å and in none at 7.37 Å. The spins form alternating (001) layers, 2.5 Å apart. The moments within atomic spheres, whose radii are about 0.4 of each atom's shortest bond and so grow with it, are Gd ±6.78, Fe ±3.63, O3 ±0.07 μB.", "This is the lowest state found from ten collinear starts. On the structure relaxed from parallel spins, rougher runs with fewer k-points give the states these energies in meV per Gd or Fe atom, by the share of pairs that are opposed: this order (all of Fe–Fe at 3.13 Å, all at 4.34 Å and all of Fe–Gd at 3.72 Å), −92; all of Fe–Fe at 3.13 Å, all at 4.34 Å and none of Fe–Gd at 3.72 Å, −89; all of Fe–Fe at 3.13 Å, 1/3 at 4.34 Å and 1/3 of Fe–Gd at 3.72 Å, −85; Fe opposed to Gd (none of Fe–Fe at 3.13 Å, none at 4.34 Å and all of Fe–Gd at 3.72 Å), −6.5; parallel, 0. With each relaxed and with the full k-points, this state lies 96 meV per Gd or Fe atom below parallel spins. The list leaves out further states, from −79 up.", "Band gap (LDA): 0.63 eV, indirect. The least direct gap is 0.68 eV. That is in the zone of the magnetic cell, which is twice as large as the crystal's primitive cell and folds its bands."]}, "run_times": {"this_calculation": ["LDA single point, 8 runs (spin-polarised): from 10 s (20 atoms, 4×4×4 k-mesh, light settings) to 29 s (20 atoms, 6×6×6 k-mesh) on 4 vCPUs (AMD EPYC), summing to 2.1 min.", "LDA single point, 5 runs (40 atoms, spin-polarised): from 8 s (32 k-points, light settings) to 18 s (5×5×5 k-mesh) on 16 vCPUs, summing to 61 s.", "LDA relaxation, 2 runs (spin-polarised, 6 steps): 11 s (20 atoms, 100 k-points) and 15 s (40 atoms, 50 k-points) on 16 vCPUs (AMD EPYC).", "LDA single point with band energies, 2 runs (40 atoms, 5×5×5 k-mesh, spin-polarised): 38 s (bands at 52 k-points) and 51 s (bands at 18 k-points) on 16 vCPUs.", "Together these used 55 vCPU-minutes."]}}